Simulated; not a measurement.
{"formula": "AgCoF4", "space_group": "P2_1/c", "property": "band gap", "method": {"name": "HSE06, without phonons or spin–orbit coupling", "program": "dft", "known_error": "In our tests on 44 magnetic insulators of 3d metals, HSE06 missed the measured gap, mostly an edge of absorption, by 0.7 eV on average, and was usually too wide."}, "notes": ["Coordinates of k are in the reciprocal axes of the conventional cell.", "The remaining notes are on the crystal's structure and ground state.", "r²SCAN+U can choose the wrong magnetic order, or give one to a crystal that really has none."], "structure": {"cell": {"a": 5.602, "b": 5.095, "c": 5.339, "beta": 97.43}, "sites": [["Ag", "2a", 0, 0, 0], ["Co", "2d", 0.5, 0, 0.5], ["F", "4e", 0.1949, 0.1309, 0.4098], ["F", "4e", 0.3909, 0.6904, 0.2875]], "relaxed_in": "r²SCAN+U (U = 2.3 eV on Co)", "starting_structure": "a guess, made by putting other elements into another crystal's structure, and relaxing or resizing it with learned potentials"}, "values": {"band_gap_eV": 1.92, "gap_type": "direct", "valence_top_at": "zone-boundary point k = (0.5, 0, 0)", "conduction_bottom_at": "zone-boundary point k = (0.5, 0, 0)", "least_direct_gap_eV": 1.92, "sizes_of_the_largest_moments_within_atomic_spheres_μB": {"Co": 3.13, "F": 0.15}}, "ground_state": {"method": "r²SCAN+U", "program": "dft", "energy_above_hull_meV_per_atom": 0, "band_gap_eV": 0.64, "magnetic_order": "antiferromagnetic"}, "notes_on_the_results": {"notes": ["The conduction bands are as low at a point near k = (0.34, 0.25, 0.06), to within 0.01 eV.", "The remaining notes are on the crystal's structure and ground state.", "The crystal's relaxation began in space group P-1 with 12 atoms in the primitive cell, and ended within 0.03 Å of the higher symmetry of space group P2_1/c."]}, "run_times": {"this_property": ["HSE06 single point with band energies (12 atoms, 48 k-points, bands at 7 k-points, spin-polarised): 49 s on 16 vCPUs (AMD EPYC)."]}}